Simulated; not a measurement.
{"formula": "K2RuOs3O12", "space_group": "C2", "property": "Bader charges", "method": {"name": "r²SCAN, with Bader's analysis of the density", "program": "our DFT code", "known_error": "In our tests on over 100 crystals, our DFT code's and VASP's mean charges of an element differed by 0.01 e in the median, and by about 0.3 e at most, in perchlorates, where our DFT code's match a calculation with all the electrons."}, "notes": ["Sites are numbered by element in the order of the structure's list, and are given only where an element's atoms differ by 0.05 e or more.", "A Bader charge is not an oxidation state: in a salt it's usually smaller, and in an alloy it also counts how the atoms share the space.", "Our own script averages the atoms' charges, and gives any maximum of the density on a bond between two like atoms of a non-metal or metalloid to those atoms.", "Electrons between the atoms, as in an electride, count as an atom's unless the density has a maximum there.", "The values leave out spin–orbit coupling.", "The remaining notes are on the crystal's structure and ground state.", "Without a U, r²SCAN can turn an insulating oxide or halide with moments into a metal.", "The magnetic orders were compared without spin–orbit coupling, which is strong on Ru and Os, and can change which is lowest.", "r²SCAN can give a metal moments that are too large, or that the real one lacks, and can choose the wrong order."], "caution": "The crystal's structure or ground state is in some doubt; see the notes after the results.", "structure": {"cell": {"a": 12.287, "b": 7.163, "c": 7.111, "beta": 124.89}, "sites": [["K", "4c", 0.1234, 0, 0.3785], ["Ru", "2a", 0, 0.4578, 0], ["Os", "2b", 0, 0.4632, 0.5], ["Os", "4c", 0.2498, 0.7094, 0.9968], ["O", "4c", 0.0674, 0.4494, 0.3212], ["O", "4c", 0.1215, 0.6596, 0.6756], ["O", "4c", 0.1263, 0.2745, 0.6903], ["O", "4c", 0.1267, 0.6415, 0.0573], ["O", "4c", 0.1275, 0.2536, 0.0759], ["O", "4c", 0.184, 0.9583, 0.9342]], "relaxed_in": "r²SCAN", "starting_structure": "a calculated one from the Alexandria database"}, "values": {"mean_charges_e": {"K": 0.92, "Ru": 2.07, "Os": 2.59, "O": -0.97}, "charges_of_unlike_sites_e": {"O1": -0.96, "O2": -0.99, "O3": -1.0, "O4": -0.92, "O5": -0.98, "O6": -1.0}, "mean_basin_volumes_Å3": {"K": 23.3, "Ru": 10.1, "Os": 10.0, "O": 14.0}}, "ground_state": {"method": "r²SCAN", "program": "our DFT code", "energy_above_hull_meV_per_atom": 32, "magnetic_order": "antiferromagnetic", "kind_of_order_is_decided_in_this_method": false}, "notes_on_the_results": {"notes": ["The remaining notes are on the crystal's structure and ground state.", "The crystal's relaxation began in space group R-3m with 18 atoms in the primitive cell, and didn't keep that symmetry.", "The magnetic order is undecided, since the lowest states are too close to rank with confidence.", "Against the structure on which the magnetic orders were first compared, the lowest one's relaxation shifts atoms by up to 0.28 Å."]}, "run_times": {"this_property": ["Our DFT code, r²SCAN single point with Bader charges (36 atoms, 256 k-points, spin-polarised): 9.6 min on 16 vCPUs (Intel Xeon)."]}}